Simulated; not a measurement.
{"formula": "BaCuBi2", "space_group": "Cmcm", "property": "orbital make-up of the electronic states", "method": {"name": "r²SCAN+rVV10, with Löwdin's projections of the states", "program": "our DFT code", "known_error": "In our tests on 61 crystals, our DFT code and VASP agreed within 0.05 eV on a centre and 1 point on a share nine times in ten, but another choice of orbitals often changes a share by 10 to 60% of itself, and typically moves a centre by 0.1 eV, or by 0.3 for an early metal's d and 0.7 for a metal's p."}, "notes": ["Our DFT code projects the states on free atoms' orbitals, made orthogonal by Löwdin's method, and our own script averages over energy, so counts and shares are approximate.", "A shell's centre is the mean energy of the middle 80% of its filled states, over all its element's atoms, and its marks are the means around their 10% and 90% points. Its count includes its share of the bonds, so a formally empty shell has one too.", "Energies are from the Fermi level, and states are counted down to −12 eV, or −17 for Ba 5p, Bi 6s and Bi 6p. A shell may have gaps between its marks, so its centre is a mean and needn't be a level. Weight in a distant band can pull a mark far out, and the centre too.", "Densities of states are of both spins, and are converged to about 5%, except beside narrow peaks and in dips. Those at the Fermi level are averaged over about 0.1 eV, so beside a steep edge they take in its tail.", "The rest of the states lies in shells that aren't named, such as most elements' outer s, or in no orbital, as between the atoms. Most metals' empty p shells aren't projected on, so their neighbours' counts and shares take in part of that weight.", "The empty d shell of Ba is projected on for the shares, and not for the counts.", "The d shell of Ba is wide enough to take in part of the neighbours' states, so its weight at the Fermi level can be too high.", "These states are calculated without spin–orbit coupling, which would split Ba 5p and Bi 6p."], "structure": {"cell": {"a": 4.882, "b": 18.833, "c": 5.2}, "sites": [["Ba", "4c", 0, 0.1051, 0.25], ["Cu", "4c", 0, 0.3148, 0.25], ["Bi", "4c", 0, 0.4574, 0.25], ["Bi", "4c", 0, 0.7479, 0.25]], "relaxed_in": "r²SCAN+rVV10", "starting_structure": "a calculated one from the Alexandria database"}, "values": {"filled_shells": {"Ba 5p": {"electrons_per_atom": 6.0, "centre_eV": -14.03, "lower_mark_eV": -14.2, "upper_mark_eV": -13.5}, "Cu 3d": {"electrons_per_atom": 9.8, "centre_eV": -3.0, "lower_mark_eV": -3.6, "upper_mark_eV": -2.1}, "Bi 6s": {"electrons_per_atom": 1.8, "centre_eV": -10.98, "lower_mark_eV": -12.3, "upper_mark_eV": -6.8}, "Bi 6p": {"electrons_per_atom": 3.9, "centre_eV": -2.61, "lower_mark_eV": -5.6, "upper_mark_eV": -0.6}}, "states_at_the_fermi_level_per_eV_per_atom": 0.34, "mean_states_per_eV_per_atom_in_ranges_from_the_fermi_level": {"−1.5 to 0 eV": 0.48, "−0.3 to 0 eV": 0.43, "0 to 0.3 eV": 0.31, "0 to 1.5 eV": 0.37}, "shares_at_the_fermi_level_percent": {"Bi 6p": 63, "Ba 5d": 16, "Cu 3d": 8, "Bi 6s": 5, "the rest": 7}, "states_at_the_fermi_level_per_eV_per_atom_of_its_element": {"Ba 5d": 0.22, "Cu 3d": 0.11, "Bi 6s": 0.036, "Bi 6p": 0.43}}, "ground_state": {"method": "r²SCAN+rVV10", "program": "our DFT code", "energy_above_hull_meV_per_atom": 73, "magnetic_order": "none"}, "notes_on_the_results": {"notes": ["Within 1.5 eV of the Fermi level the density of states, per eV and atom and averaged over about 0.1 eV, is highest (0.73) at the lower end of that range. Within 1.5 eV of the Fermi level it is lowest (0.30) at +0.50 eV."]}, "run_times": {"this_property": ["Our DFT code, r²SCAN+rVV10 single point with density of states, 2 runs (8 atoms, 448 k-points, 2,548-point k-mesh for the density of states): 44 to 46 s each on 16 vCPUs (AMD EPYC).", "Of these, the runs added for the analysis of the shells (methods run: r²SCAN+rVV10) used 12 vCPU-minutes.", "Of these, the runs added for the analysis of the Fermi level (methods run: r²SCAN+rVV10) used 12 vCPU-minutes.", "A calculation may also rest on runs that weren't added for it."]}}